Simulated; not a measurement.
{"series": "A radical breaks one of a surface atom's bonds (the etchant: H; the surface: Si₀.₅Ge₀.₅(100)-(2×1), with one H on each dimer atom; the site: 1; the atom's end groups: H; the atom's bonds to the solid: 3; the atom that the radical attacks: the reacting one; the kind of bond: one to the solid)", "what_changes": "the bond", "about": "These values are gathered from the members' own records, and the series may have further members that aren't given here. A pair of members is compared in the methods that have both. The methods disagree on it if two put it in opposite orders, each by more than any stated margin, and it's otherwise too close to tell if one is within that margin. Signs are counted likewise. A percentage is null where the mean size is within the margin. Agreement between methods doesn't show that they're right.", "quantities": [{"quantity": "the largest rise on the whole way from the reactants to the products, any desorption included, in eV", "methods_and_checks": [{"for": ["to *Ge (a back bond)"], "about": "Plane-wave PAW DFT on slabs in the DFT code, with no zero-point terms. A learned potential proposed the structures, r²SCAN+rVV10 converged them, and any other method is a single point on those. For five abstractions of H from silanes and germane by H or Br atoms in the gas, whose measured activation energies are 0.03 to 0.22 eV, r²SCAN+rVV10 and HSE06-D3(BJ) gave no barrier, and CCSD(T) on r²SCAN+rVV10's paths was 67% too low, so all missed our mark. The highest step of one atom's removal didn't predict the measured activation energies of eight whole etches of Si and SiO₂, and missed our mark. Three of those, all by halogens or their atoms, had a stage for which no path to a stable product was found, and the other five were off by 0.8 eV on average (about 80%). RPBE has no dispersion term, so can put a state that dispersion binds, as it does a large adsorbed molecule, far too high. The methods' agreement is therefore also counted without it. A value “on a cluster” is a hybrid's on the slab, corrected to the named method on a cluster that is cut from it, and so isn't independent of that hybrid's."}, {"for": ["to *SiH (a dimer bond)"], "about": "Plane-wave PAW DFT on slabs in the DFT code, with no zero-point terms. A learned potential proposed the structures, r²SCAN+rVV10 converged them, and any other method is a single point on those. For five abstractions of H from silanes and germane by H or Br atoms in the gas, whose measured activation energies are 0.03 to 0.22 eV, r²SCAN+rVV10 and HSE06-D3(BJ) gave no barrier, and CCSD(T) on r²SCAN+rVV10's paths was 67% too low, so all missed our mark. The highest step of one atom's removal didn't predict the measured activation energies of eight whole etches of Si and SiO₂, and missed our mark. Three of those, all by halogens or their atoms, had a stage for which no path to a stable product was found, and the other five were off by 0.8 eV on average (about 80%). RPBE has no dispersion term, so can put a state that dispersion binds, as it does a large adsorbed molecule, far too high. The methods' agreement is therefore also counted without it."}], "members": [{"member": "to *Ge (a back bond)", "note": "No saddle was found. Its own record lists a doubt. A search for the etchant's first reaction there has a record of its own. Its path was found by leading the etchant in along one line, and a free one may react elsewhere first.", "r²SCAN+rVV10": 0.0}, {"member": "to *SiH (a dimer bond)", "note": "No saddle was found. Its own record lists a doubt. A search for the etchant's first reaction there has a record of its own. Its path was found by leading the etchant in along one line, and a free one may react elsewhere first.", "r²SCAN+rVV10": 0.0}]}, {"quantity": "the reaction energy, in eV", "methods_and_checks": [{"for": ["to *Ge (a back bond)"], "about": "Plane-wave PAW DFT on slabs in the DFT code, with no zero-point terms. A learned potential proposed the structures, r²SCAN+rVV10 converged them, and any other method is a single point on those. For five abstractions of H from silanes and germane by H or Br atoms in the gas, whose measured activation energies are 0.03 to 0.22 eV, r²SCAN+rVV10 and HSE06-D3(BJ) gave no barrier, and CCSD(T) on r²SCAN+rVV10's paths was 67% too low, so all missed our mark. The highest step of one atom's removal didn't predict the measured activation energies of eight whole etches of Si and SiO₂, and missed our mark. Three of those, all by halogens or their atoms, had a stage for which no path to a stable product was found, and the other five were off by 0.8 eV on average (about 80%). RPBE has no dispersion term, so can put a state that dispersion binds, as it does a large adsorbed molecule, far too high. The methods' agreement is therefore also counted without it. A value “on a cluster” is a hybrid's on the slab, corrected to the named method on a cluster that is cut from it, and so isn't independent of that hybrid's."}, {"for": ["to *SiH (a dimer bond)"], "about": "Plane-wave PAW DFT on slabs in the DFT code, with no zero-point terms. A learned potential proposed the structures, r²SCAN+rVV10 converged them, and any other method is a single point on those. For five abstractions of H from silanes and germane by H or Br atoms in the gas, whose measured activation energies are 0.03 to 0.22 eV, r²SCAN+rVV10 and HSE06-D3(BJ) gave no barrier, and CCSD(T) on r²SCAN+rVV10's paths was 67% too low, so all missed our mark. The highest step of one atom's removal didn't predict the measured activation energies of eight whole etches of Si and SiO₂, and missed our mark. Three of those, all by halogens or their atoms, had a stage for which no path to a stable product was found, and the other five were off by 0.8 eV on average (about 80%). RPBE has no dispersion term, so can put a state that dispersion binds, as it does a large adsorbed molecule, far too high. The methods' agreement is therefore also counted without it."}], "members": [{"member": "to *Ge (a back bond)", "note": "Its own record lists a doubt. A search for the etchant's first reaction there has a record of its own.", "r²SCAN+rVV10": -1.07, "CCSD(T) on a cluster": -0.97, "HSE06-D3(BJ)": -0.98, "rev-vdW-DF2": -1.19, "RPBE": -1.01, "ωB97M-V on a cluster": -1.08}, {"member": "to *SiH (a dimer bond)", "note": "Its own record lists a doubt. A search for the etchant's first reaction there has a record of its own.", "r²SCAN+rVV10": -1.21, "HSE06-D3(BJ)": -1.15, "rev-vdW-DF2": -1.26, "RPBE": -1.01, "ωB97M-V": -1.14}], "agreement": {"margin": 0.03, "all methods but CCSD(T) on a cluster and RPBE and ωB97M-V on a cluster": {"on_each_member's_sign": {"agree": 2, "disagree": 0}, "on_each_pair's_order": {"agree": 1, "disagree": 0}}, "all methods": {"on_each_member's_sign": {"agree": 2, "disagree": 0}, "on_each_pair's_order": {"agree": 0, "disagree": 0, "too_close_to_tell": 1}}, "HSE06-D3(BJ) against r²SCAN+rVV10": {"on_each_member's_sign": {"agree": 2, "disagree": 0}, "on_each_pair's_order": {"agree": 1, "disagree": 0}, "mean_difference": 0.075, "mean_absolute_difference_as_percent_of_the_mean_size": 6.6, "mean_absolute_difference_in_changes_between_members_as_percent_of_their_mean_size": 21.4}, "rev-vdW-DF2 against r²SCAN+rVV10": {"on_each_member's_sign": {"agree": 2, "disagree": 0}, "on_each_pair's_order": {"agree": 1, "disagree": 0}, "mean_difference": -0.085, "mean_absolute_difference_as_percent_of_the_mean_size": 7.5, "mean_absolute_difference_in_changes_between_members_as_percent_of_their_mean_size": 50.0}, "RPBE against r²SCAN+rVV10": {"on_each_member's_sign": {"agree": 2, "disagree": 0}, "on_each_pair's_order": {"agree": 0, "disagree": 0, "too_close_to_tell": 1}, "mean_difference": 0.13, "mean_absolute_difference_as_percent_of_the_mean_size": 11.4, "mean_absolute_difference_in_changes_between_members_as_percent_of_their_mean_size": 100.0}}}]}